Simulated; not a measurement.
{"formula": "Sc6AsO12", "space_group": "R-3", "property": "surface energy and work function", "of": {"face": "(1 4 -5 0)", "termination": "2 O, with Sc6AsO8 at 0.36 Å beneath it as cut"}, "method": {"name": "r²SCAN on a slab", "program": "dft", "known_error": "In our r²SCAN tests on four faces of Fe and Ni, work functions were 0.25 to 1.0 eV too low, and Fe's mean surface energy matched measurement; other magnets' are untested."}, "notes": ["The slab was started in the crystal's magnetic order, and no other was tried at the face.", "The surface stress is rough: in our test on one face of a metal, it went from 0.8 to 1.9 N/m with the mesh and the thickness.", "The cut breaks 16.6 Sc–O (2.03 to 2.41 Å) and 3.3 As–O (1.84 Å) bonds per nm², for the two new faces together.", "The slab is bare and stoichiometric. A learned potential (PET-OMat) chose its cut and starting positions, from which r²SCAN relaxed it. A reconstruction may have been missed, and no other thickness was tried.", "The remaining notes are on the crystal's structure and ground state.", "r²SCAN can give a metal moments that are too large, or that the real one lacks, and can choose the wrong order."], "caution": "Some of these results are doubtful; see the notes after them.", "structure": {"cell": {"a": 9.1, "c": 8.654}, "sites": [["Sc", "18f", 0.0471, 0.2598, 0.6485], ["As", "3a", 0, 0, 0], ["O", "18f", 0.0319, 0.2208, 0.3989], ["O", "18f", 0.0398, 0.1886, 0.8877]], "relaxed_in": "r²SCAN", "starting_structure": "a calculated one from the Alexandria database", "slab": {"atoms": 114, "thickness_A": 10.3, "surface_cell": {"a": 8.65, "b": 14.2, "gamma": 101.7}}}, "values": {"surface_energy_J_per_m2": 1.08, "work_function_eV": null, "tensile_surface_stress_averaged_over_directions_N_per_m": 1.7, "outer_atoms_move_out_from_slab_middle_A": {"O": -0.02}}, "ground_state": {"method": "r²SCAN", "program": "dft", "energy_above_hull_meV_per_atom": 63, "magnetic_order": "ferromagnetic"}, "notes_on_the_results": {"notes": ["The crystal has next to no gap, but the slab has one of 1.10 eV, and its Fermi level is taken at the middle of that. So its levels are unreliable, and aren't given as values.", "By its gap, even the slab's middle seems to have lost the crystal's carriers. So the surface energy and stress may depend on the slab's thickness, and needn't be a thick crystal's.", "The remaining notes are on the crystal's structure and ground state.", "The ground state's Fermi level lies about 0.1 eV below a gap of about 4.2 eV, with 1 hole between them for every 19 atoms. The crystal's carriers and moments are those of holes in its anions' p bands. A functional without exact exchange spreads such holes too far, and so can a hybrid on the same symmetric structure. A real crystal would probably trap them, on single anions or in bonds between two, and not be a magnetic metal."]}, "run_times": {"this_property": ["The learned potential PET-OMat, first guess at the structure, which DFT may not use (19 atoms): 8 s on 4 vCPUs (AMD EPYC).", "The learned potential PET-OMat, screening and relaxations of candidate slabs, 6 runs: from 7 s (at most 96 atoms) to 4.9 min (at most 96 atoms, 12 faces) on 16 vCPUs, summing to 11 min.", "r²SCAN relaxation in a fixed cell, 3 runs (spin-polarised, cell with vacuum): from 7.1 min (76 atoms, 21 k-points, 11 steps) to 11 min (114 atoms, 15 k-points, 19 steps) on 16 vCPUs, summing to 27 min.", "r²SCAN single point, 6 runs (spin-polarised): from 1.7 min (19 atoms, 1,200 k-points) to 9.1 min (114 atoms, 30 k-points, cell with vacuum) on 16 vCPUs, summing to 28 min.", "r²SCAN single point with band energies, 3 runs (spin-polarised, cell with vacuum): from 3.6 min (76 atoms, 50 k-points, bands at 22 k-points) to 15 min (114 atoms, 28 k-points, bands at 17 k-points) on 16 vCPUs, summing to 23 min.", "Together these used 24 vCPU-hours.", "These runs were for 3 cuts of its faces together."]}}